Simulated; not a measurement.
{"formula": "SrTa2O6", "space_group": "P4/mmm", "property": "relaxed structure and formation energy", "method": {"name": "r²SCAN", "program": "dft", "known_error": "On oxides and halides in our tests, it missed measured formation enthalpies by 0.07 eV per atom and volumes by 1% on average. Its competing phases and elements may have used any of our builds. Put on one zero, their energies agreed within 0.13 meV per atom in nine of ten, but about one magnetic run in fifty ended in another state."}, "notes": ["A learned potential took the relaxation's first steps, and DFT finished it. No distortion of lower symmetry was looked for, except any that an order of spins or orbitals brings, so the crystal may be unstable against one.", "The values with spin–orbit coupling rest on a further run, with no atom moved. All the others leave it out.", "The hull is built from a list of measured and predicted phases of these elements, in the same method. Most of those were relaxed by a learned potential and then loosely by DFT, which in a few left the potential's cell as it was.", "In our tests the cohesive energies of 22 transition metals missed by 0.4 eV per atom on average, and a compound carries its elements' errors in proportion.", "A label such as O1 counts that element's sites, in the structure's order.", "The formation energy is relative to fcc Sr (ferromagnetic in r²SCAN, unlike the real metal; the moments lower that metal by about 8 meV per Sr atom), bcc Ta and O₂ molecules.", "The gap in r²SCAN is typically 20 to 30% too narrow, by our tests."], "values": {"formation_energy_eV_per_atom": -3.269, "energy_above_hull_meV_per_atom": 27, "cohesive_energy_eV_per_atom": 7.13, "band_gap_eV": 2.66, "gap_is_direct": false, "least_direct_gap_eV": 3.25, "density_g_per_cm3": 7.35, "volume_Å3_per_atom": 13.69, "magnetic_order": "none", "formation_energy_with_spin_orbit_eV_per_atom": -3.266, "band_gap_with_spin_orbit_eV": 2.61, "least_direct_gap_with_spin_orbit_eV": 3.14, "dimensions_of_bonding": 3, "is_polar": false, "nearest_neighbours_Å": {"Ta–O": 1.91, "Sr–O": 2.71}, "neighbours": {"Sr": "12 O (8 at 2.71 and 4 at 2.78 Å) [SrO₁₂ cuboctahedron]", "Ta": "6 O (1 at 1.91, 4 at 1.98 and 1 at 2.08 Å) [TaO₆ octahedron, angles 84 to 96°]", "O1": "2 Ta at 2.08 Å (180° apart) and 4 Sr at 2.78 Å", "O2": "2 Ta at 1.91 Å (180° apart)", "O3": "2 Ta at 1.98 Å (167° apart) and 2 Sr at 2.71 Å"}, "shortest_distances_of_other_pairs_Å": {"Sr–Ta": 3.47, "Ta–Ta": 3.82, "Sr–Sr": 3.93}, "lowest_mixture_of_other_formulas": [{"formula": "SrTa4O11", "space_group": "P6_322", "share_of_atoms": 0.593, "formation_energy_eV_per_atom": -3.221, "structure_is_from": "the Materials Project"}, {"formula": "Sr2Ta2O7", "space_group": "Cmcm", "share_of_atoms": 0.407, "formation_energy_eV_per_atom": -3.331, "structure_is_from": "the Materials Project"}], "energy_above_that_mixture_meV_per_atom": -4}, "measured": ["Measured on SrTa2O6 (Pnma): band gap 4.4 eV (powder, diffuse-reflection absorption spectroscopy).", "Measured on SrTa2O6 (orthorhombic, Pnma): band gap 4.4 eV.", "Measured on SrTa2O6 (Pnma): volume 13.12 Å³/atom (diffraction)."], "structure": {"cell": {"a": 3.932, "c": 7.969}, "sites": [["Sr", "1a", 0, 0, 0], ["Ta", "2h", 0.5, 0.5, 0.2605], ["O", "1c", 0.5, 0.5, 0], ["O", "1d", 0.5, 0.5, 0.5], ["O", "4i", 0, 0.5, 0.2334]], "relaxed_in": "r²SCAN", "before_relaxation": {"source": "a calculated one from the Open Quantum Materials Database", "space_group": "P4/mmm", "cell": {"a": 3.935, "c": 7.969}, "sites": [["Sr", "1a", 0, 0, 0], ["Ta", "2h", 0.5, 0.5, 0.2603], ["O", "1c", 0.5, 0.5, 0], ["O", "1d", 0.5, 0.5, 0.5], ["O", "4i", 0, 0.5, 0.2335]]}}, "notes_on_the_results": {"notes": ["Through its 12 O, Sr shares faces with 4 Sr and 8 Ta, and corners with 4 Sr. Through its 6 O, Ta shares faces with 4 Sr, and corners with 6 Ta (Ta–O–Ta 167 to 180°).", "The crystal lies 27 meV per atom above another structure of this formula, a measured one (COD 1534928) in space group Pnma. That structure has a formation energy of −3.296 eV per atom and 13.2 Å³ per atom, and is listed with 36 atoms in its primitive cell. On its own mesh of k-points, that structure's gap is 3.8 eV in r²SCAN.", "No moments survive from a start with parallel spins.", "The band gap is indirect, from M to Γ. The least direct gap lies at Γ."]}, "run_times": {"relaxation_and_ground_state": ["The learned potential PET-MAD, first guess at the structure, which DFT may not use (9 atoms): 13 s on 4 vCPUs (Intel Xeon).", "r²SCAN single point, 3 runs (9 atoms): from 4 s (75 k-points) to 8 s (294 k-points) on 4 vCPUs (AMD EPYC), summing to 19 s.", "r²SCAN relaxation (9 atoms, 64 k-points, 5 steps): 8 s on 4 vCPUs (AMD EPYC).", "r²SCAN single point with band energies, 2 runs (9 atoms, 64 k-points): 6 s (bands at 20 k-points) and 7 s (bands at 70 k-points) on 4 vCPUs (AMD EPYC).", "r²SCAN+SOC single point with band energies (9 atoms, 75 k-points, bands at 11 k-points): 12 s on 4 vCPUs (AMD EPYC).", "Together these used 4.3 vCPU-minutes."]}}